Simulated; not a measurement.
{"formula": "HgZnS2", "space_group": "Cm", "property": "point defect", "of": {"defect": "Hg vacancy", "site": ["Hg", "2a", 0, 0, 0]}, "method": {"name": "HSE06 supercell at one k-point, with the atoms held where r²SCAN left them after a search in PBEsol, and corrected for its size", "program": "VASP 6.6.1, with our DFT code for the band gap and the permittivities, and pydefect 0.10.1 for the correction"}, "notes": ["Only the nearest neighbours are listed, so longer bonds may be left out."], "caution": "Some of these results are doubtful; see the notes after them.", "values": {"host_band_gap_eV": 1.52, "stable_charges": [4, 2, 0, -2], "further_charges_may_be_stable": true, "transition_levels": [{"charges": "+4/+2", "above_valence_band_eV": 0.12, "below_conduction_band_eV": 1.4}, {"charges": "+2/0", "above_valence_band_eV": 0.58, "below_conduction_band_eV": 0.95}, {"charges": "0/-2", "above_valence_band_eV": 0.71, "below_conduction_band_eV": 0.81}]}, "structure": {"cell": {"a": 13.21, "b": 3.96, "c": 6.98, "beta": 99.4}, "sites": [["Hg", "2a", 0, 0, 0], ["Hg", "2a", 0.2428, 0, 0.7271], ["Zn", "2a", 0.4916, 0, 0.4785], ["Zn", "2a", 0.7483, 0, 0.2392], ["S", "2a", 0.1968, 0, 0.0686], ["S", "2a", 0.4386, 0, 0.7799], ["S", "2a", 0.6703, 0, 0.5165], ["S", "2a", 0.9279, 0, 0.317]], "relaxed_in": "r²SCAN", "starting_structure": "a calculated one from the Alexandria database"}, "ground_state": {"method": "r²SCAN", "program": "our DFT code", "energy_above_hull_meV_per_atom": 29, "magnetic_order": "none"}, "notes_on_the_results": {"notes": ["Charges from +4 to −2 were calculated, in a supercell of 48 atoms whose images lie 10.6 Å apart. There, at one mean-value k-point, away from Γ, VASP relaxed 35 defect structures with PBEsol, and then, with r²SCAN, the best at each charge that the defect held. A relaxation stops, often at its first step in the second functional, once it is predicted to gain under 4 meV more in the first or 8 meV in the second, and that gain is counted. One that runs out of steps may have up to 50 meV left. The size correction (after Kumagai and Oba) uses a static permittivity of 12.5 to 16.0 by axis. Of two sites it is on the one that is lowest at a charge of −2, by 0.04 eV in PBEsol. Its other charges were started only there, and on another site its levels may differ.", "VASP then ran HSE06 on five of the defect's structures and on the perfect cell, with the atoms held. Those are the states that were stable in r²SCAN or might become so, and the hybrid hasn't tested any other charge. The valence-band top is the perfect cell's highest level, moved by r²SCAN's step from its k-point to the true top, and the gap of 1.5 eV is HSE06's by our DFT code. These values leave out spin–orbit coupling, which hardly changes the ground state's gap.", "As the Fermi level rises through the gap, the defect's charge goes from +4 to +2, then 0, then −2. (+4/+2) lies 0.12 eV above the valence-band top and 1.40 eV below the conduction-band bottom. It takes more than one electron at once, and there the charge +3 lies at most 0.12 eV higher (which is what a free hole adds to the charge of +2), so the size of any negative U isn't known. (+2/0) lies 0.58 eV above the valence-band top and 0.95 eV below the conduction-band bottom. It takes more than one electron at once, and there the charge +1 lies at most 0.58 eV higher (which is what a free hole adds to the charge of 0), so the size of any negative U isn't known. (0/−2) lies 0.71 eV above the valence-band top and 0.81 eV below the conduction-band bottom. It takes more than one electron at once (negative U), and there the charge −1 lies 0.40 eV higher.", "Counting from the valence-band top, the study from r²SCAN's energies, in the same gap, has (+4/+2) at 0.03 eV; (+2/0) at 0.44 eV; (0/−2) at 0.60 eV.", "At a charge of −2, its 4 nearest S (at first 2.56 Å away) move about 0.2 Å inwards. At a charge of 0, its 4 nearest S (at first 2.56 Å away) move by 0.1 to 0.6 Å inwards, and two S have formed a bond of 2.09 Å. At a charge of +2, one S atom nearby moves 2.4 Å, into the empty site, and then has 2 S at 2.08 Å. At a charge of +4, one S atom nearby moves 2.3 Å, into the empty site, and then has 2 S at 1.97 to 2.10 Å, while one other S atom moves 2.1 Å towards the site, and 4 atoms have between them formed 3 S–S bonds of 1.97 to 2.15 Å.", "At a charge of 0 or above, the vacancy's holes can bond the anions around it in many ways. So further starting structures brought those anions together, or moved one towards the empty site. The most promising new structures, if any, were also relaxed in r²SCAN, and count where it finds them clearly lower. A still lower one isn't ruled out. That near the valence-band top, and at so high a charge, (+4/+2) may not lie in the gap at all, given the error of the correction for the cell's size.", "The remaining notes are on the crystal's structure and ground state.", "Without spin–orbit coupling, a narrow gap in r²SCAN of a compound of Sb, Te, Hg or Tl can be too wide as well as too narrow."], "on_the_method": {"known_error": "This sort of defect wasn't checked systematically, but donors' levels deeper than 0.1 eV were 0.3 eV from measured ones on average, and anion vacancies' 0.5 eV."}}, "run_times": {"this_property": ["Our DFT code, r²SCAN single point (8 atoms, 60 k-points): 12 s on 4 vCPUs (Intel Xeon).", "Our DFT code, HSE06 single point (8 atoms, 80 k-points): 56 s on 16 vCPUs (Intel Xeon).", "Our DFT code, r²SCAN single point with band energies (8 atoms, 135 k-points, bands at 4 k-points): 21 s on 4 vCPUs (Intel Xeon).", "Our DFT code, r²SCAN DFPT Γ-point phonons, permittivity and Born charges with their ground state (8 atoms, 128 k-points, further k-points of its own for the field's response): 67 s on 16 vCPUs (AMD EPYC).", "pydefect, finite-size charge corrections, 37 runs: 2 to 4 s each on 4 vCPUs, summing to 84 s.", "Its runs, timed or not, include those on the perfect crystal, and the semilocal search for the defect's structures."]}}